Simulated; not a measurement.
{"formula": "Ni5CoBr12", "space_group": "C2/m", "property": "refractive index and optical absorption", "method": {"name": "r²SCAN+U+rVV10 by independent particles, moved to HSE06's gap, without excitons, local fields, phonons or spin–orbit coupling", "program": "dft", "known_error": "We have no test on magnets, and in our tests on 54 other crystals with direct gaps over 1.2 eV, it missed the refractive index measured below the gap by 3% on average."}, "notes": ["In a magnet one shift for all transitions is crude, and those within an ion's own shell, which colour many such crystals, are missing. Local fields would lower the index and the absorption most for light polarised perpendicular to its layers. In our tests on four layered semiconductors, that index less the one within the layers was 0.2 to 0.6 too high, so a large birefringence may be half the real one, and a small one many times too small or of the wrong sign.", "The onsets share the error of HSE06's gap. In our tests on 44 magnetic insulators of 3d metals, HSE06 missed the measured gap, mostly an edge of absorption, by 0.7 eV on average, and was usually too wide.", "Coordinates of k are in the reciprocal axes of the conventional cell.", "The remaining notes are on the crystal's structure and ground state.", "In our tests on five chlorides and bromides, the gap in r²SCAN with a U was up to 1.5 eV too narrow.", "r²SCAN+U+rVV10 can choose the wrong magnetic order, or give one to a crystal that really has none."], "values": {"refractive_index_at_long_wavelengths": 2.07, "electronic_permittivity": 4.3, "refractive_index_at_589_nm": 2.15, "refractive_index_at_589_nm_by_polarisation": {"perpendicular to the ab plane": 2.09, "along b": 2.17, "along a": 2.17}, "birefringence_at_long_wavelengths": 0.073, "birefringence_at_589_nm": 0.084, "abbe_number": 19, "onset_of_direct_absorption_at_1_per_μm_eV": 3.74, "onset_above_band_gap_eV": 0.36, "onset_of_direct_absorption_at_10_per_μm_eV": 3.89, "direct_absorption_at_589_nm_per_μm": 0, "efficiency_of_an_ideal_solar_cell_0.5_μm_thick_by_direct_absorption_percent": 0.7}, "structure": {"cell": {"a": 6.362, "b": 11.019, "c": 12.427, "beta": 80.18}, "sites": [["Ni", "2a", 0, 0, 0], ["Ni", "4g", 0, 0.3334, 0], ["Ni", "4h", 0, 0.1667, 0.5], ["Co", "2d", 0, 0.5, 0.5], ["Br", "4i", 0.1229, 0, 0.6175], ["Br", "4i", 0.2946, 0, 0.1165], ["Br", "8j", 0.2055, 0.1666, 0.8835], ["Br", "8j", 0.1298, 0.331, 0.6175]], "relaxed_in": "r²SCAN+U+rVV10 (U = 2.4 eV on Ni and 2.3 eV on Co)", "starting_structure": "a calculated one from the Alexandria database"}, "ground_state": {"method": "r²SCAN+U+rVV10", "program": "dft", "energy_above_hull_meV_per_atom": 0, "magnetic_order": "ferrimagnetic"}, "notes_on_the_results": {"notes": ["Every transition is moved up by 0.92 eV, which makes the least direct gap 3.48 eV, as in HSE06. The band gap in HSE06 is 3.38 eV, and without phonons nothing is absorbed between the two. The calculated cell is nearly 3 copies of a smaller one, whose bands it folds together, so the least direct gap here may be an indirect gap of that smaller cell.", "The transition across r²SCAN+U+rVV10's least direct gap, at a point near k = (0.1, 0.25, −0.33) in this cell's folded zone, is forbidden or nearly so: its Kane energy 2|p|²/m is under 0.01 eV. The first transition at that point whose mean Kane energy is 1 eV or more lies 0.69 eV higher.", "Some polarisation reaches 1 per μm at 3.64 eV, and at 3.75 eV all of them do, a spread of 0.11 eV. The first polarisation lies along b and the last along b, 0° apart. In between, the strongest absorption falls back to 0.88 per μm, at 3.72 eV.", "Up to 10 eV, the mean ε₂, smoothed by 0.1 eV, has peaks of 3.5 at 4.2 eV, 3.0 at 5.5 eV and 7.7 at 8.3 eV."]}, "run_times": {"this_property": ["HSE06 single point with band energies (18 atoms, 24 k-points, bands at 7 k-points, spin-polarised): 2.8 min on 16 vCPUs (Intel Xeon).", "r²SCAN+U+rVV10 single point with independent-particle optics (18 atoms, 96 k-points, 24-point k-mesh for the optics, 205 bands, k·p interpolation between the k-points, spin-polarised): 65 s on 16 vCPUs (Intel Xeon).", "r²SCAN+U+rVV10 single point with independent-particle optics (18 atoms, 96 k-points, 1 k-point for the optics, 66 empty bands, spin-polarised): 1.8 min on 16 vCPUs (Intel Xeon).", "Together these used 91 vCPU-minutes."]}}